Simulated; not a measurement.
{"formula": "Li2PtIn", "space_group": "F-43m", "property": "surface energy and work function", "of": {"face": "(1 1 1)", "terminations": ["half a plane of Li, with In at 0.91 Å beneath it as cut", "half a plane of Li, with Li at 0.91 Å and Pt at 1.83 Å beneath it as cut"]}, "method": {"name": "r²SCAN on a slab", "program": "dft", "known_error": "In our r²SCAN tests, work functions were 0.2 eV too low on average and up to 0.7 (37 faces of 16 crystals), and five elements' mean surface energies within 21% of measurement; compounds' are untested."}, "notes": ["The surface stress is rough: in our test on one face of a metal, it went from 0.8 to 1.9 N/m with the mesh and the thickness.", "The cut leaves half of one plane on each side, and a face that ends in a whole plane can have very different values.", "The cut breaks 28.8 Li–In (2.74 to 3.16 Å), 23.1 Li–Pt (2.74 to 3.16 Å), 11.5 Li–Li (2.74 Å) and 5.8 Pt–In (2.74 Å) bonds per nm², for the two new faces together.", "The slab's two sides differ, so its energy and stress are their means, and any pair of numbers is in the order of the terminations.", "The slab is bare and stoichiometric. A learned potential (PET-OMat) chose its cut and starting positions, from which r²SCAN relaxed it, with its middle held. A reconstruction may have been missed, and no other thickness was tried.", "The values leave out spin–orbit coupling."], "structure": {"cell": {"a": 6.327}, "sites": [["Li", "4a", 0, 0, 0], ["Li", "4c", 0.25, 0.25, 0.25], ["Pt", "4b", 0.5, 0.5, 0.5], ["In", "4d", 0.75, 0.75, 0.75]], "relaxed_in": "r²SCAN", "starting_structure": "a calculated one from the Materials Project", "slab": {"atoms": 32, "thickness_A": 14.6, "surface_cell": {"a": 4.47, "b": 7.75, "gamma": 90.0}}}, "values": {"mean_surface_energy_J_per_m2": 0.94, "work_function_eV": [3.5, 2.82], "mean_tensile_surface_stress_averaged_over_directions_N_per_m": 1.0, "outer_atoms_move_out_from_slab_middle_A": [{"Li": -0.07}, {"Li": -0.13}]}, "ground_state": {"method": "r²SCAN", "program": "dft", "energy_above_hull_meV_per_atom": 0, "magnetic_order": "none"}, "notes_on_the_results": {"notes": ["Another cut of this face gives 0.8 J/m², as the mean of its two sides."]}, "run_times": {"this_property": ["The learned potential PET-OMat, first guess at the structure, which DFT may not use (4 atoms): 11 s on 4 vCPUs (AMD EPYC).", "The learned potential PET-OMat, screening and relaxations of candidate slabs, 3 runs (at most 112 atoms): from 19 s (1 face) to 1.9 min (8 faces) on 16 vCPUs (AMD EPYC), summing to 2.9 min.", "r²SCAN relaxation in a fixed cell, 2 runs (cell with vacuum, 4 steps): 27 s (16 atoms, 81 k-points) and 4.9 min (28 atoms, 54 k-points) on 4 vCPUs.", "r²SCAN relaxation in a fixed cell, 3 runs (cell with vacuum, 4 steps): from 23 s (20 atoms, 81 k-points) to 60 s (40 atoms, 36 k-points) on 16 vCPUs, summing to 1.9 min.", "r²SCAN single point, 3 runs (cell with vacuum): from 10 s (16 atoms, 169 k-points) to 2.5 min (40 atoms, 81 k-points) on 16 vCPUs (Intel Xeon), summing to 3.2 min.", "r²SCAN single point, 7 runs: from 39 s (4 atoms, 3,042 k-points) to 5.0 min (32 atoms, 91 k-points, cell with vacuum) on 4 vCPUs, summing to 15 min.", "Together these used 3.5 vCPU-hours.", "These runs were for 5 cuts of its faces together."]}}